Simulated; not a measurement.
{"formula": "Ce2TiO5", "space_group": "Pnma", "property": "relaxed structure and formation energy", "method": {"name": "r²SCAN+U (U = 1 eV on Ce and 1.4 eV on Ti)", "program": "dft", "known_error": "On oxides and halides of Ce and uranium in our tests, it missed measured formation enthalpies by 0.04 eV per atom on average."}, "notes": ["The hull is built from a list of measured and predicted phases of these elements, in the same method. Most of those were relaxed by a learned potential and then loosely by DFT, which in a few left the potential's cell as it was.", "The energies of the metals with a U, and of O₂, F₂ and Cl₂, each have a shift that is fitted to measured formation enthalpies.", "A label such as Ce1 counts that element's sites, in the structure's order.", "The formation energy is relative to Ce's fitted energy, Ti's fitted energy and O₂'s fitted energy.", "The relaxed crystal is itself among the listed phases, one from the Materials Project.", "The electrons with a U may settle in several states, and this is the lowest that a search found in this cell. The moment on Ce is the spin alone, without the orbital moment, which opposes the spin and is usually larger.", "In our tests on UO₂, CeO₂ and CeF₃, the gap in r²SCAN+U was about 1 to 3 eV too narrow (against the measured gaps in Chen and Kaltsoyannis, J. Phys. Chem. C 126, 11426, 2022; Lukens et al., Chemical Science, 2023; and Itoh et al., Journal of Luminescence, 2009).", "r²SCAN+U can choose the wrong magnetic order, or give one to a crystal that really has none."], "caution": "Some of these results are doubtful; see the notes after them.", "values": {"formation_energy_eV_per_atom": -3.721, "energy_above_hull_meV_per_atom": 0, "band_gap_eV": 1.04, "gap_is_direct": false, "least_direct_gap_eV": 1.07, "density_g_per_cm3": 5.61, "volume_Å3_per_atom": 15.1, "magnetic_order": "ferromagnetic", "kind_of_order_is_decided_in_this_method": false, "net_moment_μB_per_formula_unit": 2.0, "dimensions_of_bonding": 3, "is_polar": false, "nearest_neighbours_Å": {"Ti–O": 1.78, "Ce–O": 2.37}, "neighbours": {"Ce1 and Ce2": "7 O at 2.37 to 2.58 Å", "Ti": "5 O (1 at 1.78, 2 at 1.90 and 2 at 2.00 Å) [TiO₅ square pyramid]", "O1": "1 Ti at 1.78 Å and 2 Ce at 2.47 Å", "O2 and O4": "1 Ti at 1.90 Å and 3 Ce at 2.38 to 2.48 Å", "O3": "2 Ti at 2.00 Å (150° apart) and 2 Ce at 2.51 and 2.58 Å", "O5": "4 Ce (1 at 2.37, 1 at 2.43 and 2 at 2.45 Å)"}, "shortest_distances_of_other_pairs_Å": {"Ce–Ti": 3.45, "Ce–Ce": 3.8, "Ti–Ti": 3.87}, "lowest_mixture_of_other_formulas": [{"formula": "Ce5Ti2O12", "space_group": "C2/m", "share_of_atoms": 0.792, "formation_energy_eV_per_atom": -3.729, "structure_is_from": "Alexandria"}, {"formula": "CeTiO3", "space_group": "Pnma", "share_of_atoms": 0.208, "formation_energy_eV_per_atom": -3.563, "structure_is_from": "OQMD"}], "energy_above_that_mixture_meV_per_atom": -27}, "structure": {"cell": {"a": 10.876, "b": 3.873, "c": 11.47}, "sites": [["Ce", "4c", 0.1009, 0.25, 0.2169], ["Ce", "4c", 0.1364, 0.25, 0.5595], ["Ti", "4c", 0.1872, 0.25, 0.8752], ["O", "4c", 0.0281, 0.25, 0.8377], ["O", "4c", 0.2265, 0.25, 0.0362], ["O", "4c", 0.2656, 0.25, 0.3786], ["O", "4c", 0.2724, 0.25, 0.7304], ["O", "4c", 0.4933, 0.25, 0.1035]], "relaxed_in": "r²SCAN+U (U = 1 eV on Ce and 1.4 eV on Ti)", "before_relaxation": {"source": "a calculated one from the Materials Project", "space_group": "Pnma", "cell": {"a": 10.824, "b": 3.874, "c": 11.445}, "sites": [["Ce", "4c", 0.1022, 0.25, 0.219], ["Ce", "4c", 0.1372, 0.25, 0.5594], ["Ti", "4c", 0.1866, 0.25, 0.8756], ["O", "4c", 0.0266, 0.25, 0.8366], ["O", "4c", 0.2257, 0.25, 0.038], ["O", "4c", 0.266, 0.25, 0.3796], ["O", "4c", 0.2715, 0.25, 0.7297], ["O", "4c", 0.493, 0.25, 0.1035]]}}, "notes_on_the_results": {"notes": ["DFT reaches this structure both by itself and after a learned potential has taken the relaxation's first steps. No distortion of lower symmetry was looked for, except any that an order of spins or orbitals brings, so the crystal may be unstable against one.", "The lowest orders that were compared lie within 1 meV per magnetic atom of each other, so in this method the crystal would order only below about 10 K, if at all, unless other pairs of spins couple more strongly.", "Through its 7 O, Ce1 shares edges with 5 Ce and 2 Ti, and corners with 2 Ce and 3 Ti. Through its 7 O, Ce2 shares edges with 7 Ce and 2 Ti, and corners with 2 Ce and 1 Ti. Through its 5 O, Ti shares edges with 4 Ce, and corners with 4 Ce and 2 Ti (Ti–O–Ti 150°).", "Learned potentials relaxed some other structures of this formula and put them higher, and DFT didn't calculate them. The nearest is in space group C2/c, and is estimated to lie about 110 meV per atom higher.", "The magnetic order is undecided, since the lowest states are too close to rank with confidence.", "Occupations of the f and d shells' natural orbitals, out of 1 for each spin, with U = 1 eV on Ce and 1.4 eV on Ti: Ce1, majority 0.99, 0.04, 0.03, 0.02, 0.01 × 3 and minority 0.03, 0.02 × 2, 0.01 × 3, 0.00; Ce2, majority 0.98, 0.05, 0.02 × 2, 0.01 × 3 and minority 0.04, 0.02 × 2, 0.01 × 4; Ti, 0.28, 0.27, 0.23, 0.19, 0.15 in both spins.", "The band gap is indirect, from a point near k = (0.33, 0.4, 0.33) to Γ. Both edges of the gap belong to the majority spin. The least direct gap within one spin lies at Γ. Here k is in the reciprocal axes of the conventional cell."]}, "run_times": {"relaxation_and_ground_state": ["The learned potential PET-MAD, first guess at the structure, which DFT may not use (32 atoms): 11 s on 4 vCPUs (AMD EPYC).", "r²SCAN+U single point, 19 runs (32 atoms): from 1.9 min (12 k-points, spin-polarised, light settings) to 10 min (20 k-points, spin-polarised) on 4 vCPUs (Intel Xeon), summing to 2.0 h.", "r²SCAN+U single point, 47 runs (spin-polarised): from 71 s (32 atoms, 20 k-points, light settings) to 10 min (32 atoms, 90 k-points) on 16 vCPUs, summing to 2.5 h.", "r²SCAN+U search for the lowest filling of the orbitals, 3 runs (32 atoms, 6 k-points, spin-polarised, light settings): 2.1 to 5.2 min each on 4 vCPUs (Intel Xeon), summing to 12 min.", "r²SCAN+U relaxation, 2 runs (32 atoms, spin-polarised): 4.8 min (20 k-points, 5 steps) and 8.9 min (40 k-points, 10 steps) on 16 vCPUs (Intel Xeon).", "r²SCAN+U single point with band energies, 2 runs (32 atoms, 90 k-points, spin-polarised): 2.6 min (bands at 21 k-points) and 3.1 min (bands at 60 k-points) on 16 vCPUs (Intel Xeon).", "Together these used 54 vCPU-hours."]}}